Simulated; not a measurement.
{"defect": "S in place of N", "passivant": "H", "place": "3.9 Å into the GaN from interface 1, the Ga face, (0001), of GaN under Si₃N₄", "stack": "Si₃N₄ on the polar faces of GaN", "series": ["H beside an impurity on one N site of GaN (at N104) in a stack of Si₃N₄ on the polar faces of GaN, by the impurity"], "model": "The clean cell has 292 atoms and is 11.5 × 11.5 Å in the plane. It repeats 12 Å of GaN and 11 Å of amorphous Si₃N₄, with no vacuum. In the plane the GaN has r²SCAN's lattice constant (a = 3.184 Å). The film is one small network of about 3.0 g/cm³, which stands in for the glass. 10% of its atoms are H, which its band edges and permittivity leave out. Interface 1 has 13 Ga–N bonds to the film. Interface 2 has seven N–Si bonds to the film, with three threefold N atoms left unbonded to it. Both faces' bonding was chosen by counting electrons, to fill every bond and to offset the crystal's polarisation. In r²SCAN the highest filled level, which lies mostly on N in the film, is 0.4 eV over the channel's valence edge. The cell has one twofold N atom, five fourfold N atoms and one fivefold Si atom. The cell is one of 48 networks that were annealed by switching bonds under a model of springs, with 21 H atoms on chosen sorts of site. The learned potential PET-MAD relaxed the lowest, and r²SCAN chose among eight for a low energy, a clean gap, a small field in the channel and a usual density. The cell was aged until 47 anneals and pushes with PET-MAD proposed nothing that r²SCAN put 0.01 eV lower. r²SCAN then relaxed its atoms and its period. A real interface has many local structures, and this is only one.", "method": "Plane-wave PAW DFT in our DFT code, with waves that fade out about a cutoff of 510 eV and end at 561, the one k-point (¼, ¼, ¼) and 0.01 eV of Gaussian smearing. The meta-GGA r²SCAN and the screened hybrid HSE06 each relaxed all the atoms, at a fixed lattice. The learned potential PET-MAD, which knows no charge, relaxed 52 starts of the bare defect and 140 with the passivant, and proposed their forms. Rough neutral single points, and then the relaxed states' orbitals, suggested which charges could be stable with the Fermi level between about 0.0 and 3.5 eV on HSE06's scale below. No charge past ±4 was tried, nor past ±2 in a cell that differs from the clean one only by an O atom or an added H. r²SCAN relaxed the likeliest forms, and any that were built by rule, with the charge +1 or 0 when bare and +2, +1 or 0 with the passivant. In each charge that the bare defect or the passivated one held, it also relaxed any new form among the lowest two that another learned potential found from those forms and 32 or more distortions. For the bare and the passivated defect that search had two rounds, whose starts and forms are counted together, repeats included. The second had more and other distortions, and handed up to twice as many forms to r²SCAN. HSE06 relaxed the lowest of them, and further starts. Each charge's lowest state was then solved again with a free spin and a search for lower electronic states. A charge counts only if it stays at the defect, and its periodic images are removed by this study's own solution of Komsa and Pasquarello's model for layered dielectrics. The single points are only of the charges that HSE06 holds. So small a cell can't show a shallow level. A layer's band edges are calculated apart, in the same functional on a k-mesh, and lined up by the potential at its inner atoms. They are the bulk material's, and lack a thin layer's confinement, though a monolayer's are those of the lone sheet. A crystal's have r²SCAN's shift from spin–orbit coupling, which nothing else has, and a glass's lie in the tails of its bands. No energy has vibrations or temperature.", "known_errors": "Against 10 measured activation energies of H₂'s reaction with dangling bonds and of the H's loss, with zero-point terms, HSE06 was 0.35 eV off on average (16% of their size). That missed our marks, but beat predicting no change between like cases. The others' mean misses were: HISS 0.36 eV (17%), r²SCAN 0.39 eV (18%). At the Si and Ge of a channel, its barriers counted from H₂ in the gas were on average 0.33 eV too low (21%), and its energies to free an H atom 0.48 eV too high (18%). Some of the measured barriers count from H₂ dissolved in the oxide, which could move that first error by 0.1 eV (6%) either way. Those are all in Si, SiGe, SiC or SiO₂, and no other material's, passivant's or step's energy was checked. r²SCAN's anharmonic X–H stretches were on average 2.6% from 12 measured ones, some of them on free surfaces. That failed our check, as it did no better between like cases than predicting no change. Against 10 measured levels of dangling bonds at Si and SiC under SiO₂, HSE06 was 0.58 eV off on average (28% of the gap). That failed our check, as it did no better between like cases than predicting no change. On Si its +1/0 levels were on average 0.31 eV too low (28%), and its 0/−1 levels 0.13 eV too high (12%). On SiC those of a C adatom over a second-layer C, which may not be the measured centre, were 2.01 eV too high (62%). On the hollow site, which was tried afterwards, its +1/0 level was 0.43 eV too low (13%), and its 0/−1 level 0.92 eV too high (28%). Against 46 measured levels of main-group defects in bulk crystals, placed in the middle of such stacks' channels, HSE06 gave a value for 43, and was 0.13 eV off on average (7% of the gap). That missed our marks, but beat predicting no change between like cases. Against 24 measured levels of transition metals placed likewise, HSE06 was 0.18 eV off on average (13% of the gap). That passed our check. Against 9 measured levels in insulators, which are less surely assigned, HSE06 gave a value for 7, and was 0.54 eV off on average (8% of the insulator's calculated gap), mostly too low. That missed our marks, but beat predicting no change between like cases. Against 36 measured valence offsets at insulators, HSE06 was 0.73 eV off on average (36% of their size), mostly too low. That missed our marks, but beat predicting no change between like cases. HSE06's isotropic hyperfine couplings were a median of 22% from 9 measured ones. That missed our marks, but beat predicting no change between like cases. This stack's HSE06 barrier for holes from amorphous Si₃N₄ into GaN, at its (0001) face, is 0.10 eV (23%) over the median of 4 laboratories' measurements, which span 1.6 eV. This stack's HSE06 barrier for holes from GaN into amorphous Si₃N₄, at its (000-1) face, is 0.51 eV (11% of the latter layer's calculated gap) under the median of 2 laboratories' measurements. At the nitride's K centre (a dangling bond on Si with three N behind it), HSE06 had the neutral's spin on that Si, as measured, at 6 of 6 sites, and the measured negative U at 2 of 6 sites (with no value at 1). The mean of its two levels was 1.22 eV too low (27% of the gap). This is no independent check. A 4×4 k-mesh moved r²SCAN's formation energies of seven defects by up to 0.03 eV (about 1%) in a stack on Si that is 12 Å wide, and a Si vacancy's by 0.18 eV (about 5%) in one of 11 Å. The search for forms had one round unless the method says two, and it can miss a lower one, above all in a glass. After one round, a harder search put some charge over 0.1 eV lower in r²SCAN in 18 of 70 random defects, by 0.55 eV on average (19% of those formation energies) and up to 1.3. After two, a third round did so in 8 of 50 others, by 0.47 eV on average (23% of those formation energies) and up to 1.0. A state with fewer than two unpaired electrons had our DFT code's light search for lower electronic states, and its standard one lowered none of 180 such states. In 139 defects, VASP's r²SCAN levels on the same structures differed by 0.02 eV on average (0.8% of the first layer's HSE06 gap). In 73 cases drawn at random, a wider search from another seed found a passivated form over 0.1 eV lower in r²SCAN for 21, by up to 3.44 eV (74% of its binding energy). In 69 cases, VASP's r²SCAN binding energy on the same structures differed by 0.03 eV on average (0.5%).", "notes": ["The lone interstitial: In HSE06's charge +1 it brings the new bonds N5–Ga50 and N65–H293.", "In HSE06 the valence band of amorphous Si₃N₄ reaches into the gap of GaN, to 0.56 eV, so a level or a Fermi level under that lies in that band.", "Bare: None of the other charges that were tried gave HSE06 a deep level in that range. This cell can't show a shallow level."], "conventions": "Edges, levels and orbitals count from each functional's own valence edge of GaN, where that layer comes nearest to the bare defect, though a lone interstitial inside that layer counts from the edge at its own place. A built-in field makes that edge vary with depth, which moves any energy that changes the charge. A binding energy is what it takes to remove the passivant, and a reaction energy is negative where passivation gives energy off. An energy at an edge or at mid-gap has the Fermi level there in GaN, and each defect in its lowest held charge. Atoms keep their numbers in the clean stack, added ones follow those, and z runs across the layers. Each near atom is at its periodic image nearest the defect, so a bond may cross the cell's edge. An IAO charge is an atom's charge in our DFT code's intrinsic atomic orbitals.", "band_edges_eV": {"HSE06": {"GaN": {"valence": 0.0, "conduction": 3.21}, "amorphous Si₃N₄": {"valence": 0.56, "conduction": 5.0}}, "HISS": {"GaN": {"valence": 0.0, "conduction": 4.06}, "amorphous Si₃N₄": {"valence": 0.45, "conduction": 5.73}}, "TASK": {"GaN": {"valence": 0.0, "conduction": 3.11}, "amorphous Si₃N₄": {"valence": 0.64, "conduction": 5.15}}, "r²SCAN": {"GaN": {"valence": 0.0, "conduction": 2.36}, "amorphous Si₃N₄": {"valence": 0.61, "conduction": 4.16}}, "G₀W₀ from HSE06, in the bulk crystal, on HSE06's scale, with no like correction to the defect's levels": {"known_error": "G₀W₀'s edges aren't shown to be better than the hybrids'. It has no vertex terms or vibrations, its gap of Si is 1.41 eV, or 26% over the 1.12 measured at room temperature, and a start from r²SCAN made seven crystals' gaps 6 to 15% narrower.", "GaN": {"valence": -0.8, "conduction": 3.11}}}, "binding_energy_eV": {"against a free H atom": {"with both in charge +1": {"HSE06": -0.23, "HISS": -0.32, "r²SCAN": -0.1}, "at the valence edge": {"HSE06": 2.97, "HISS": 3.4, "r²SCAN": 2.42}, "at mid-gap": {"HSE06": 1.37, "HISS": 1.37, "r²SCAN": 1.24}, "at the conduction edge": {"HSE06": 0.9, "HISS": 1.21, "r²SCAN": 0.73}}, "against interstitial H, as found at one place 4.9 Å into the GaN": {"at the valence edge, where HSE06 gives that the charge +1": {"HSE06": -0.74, "r²SCAN": -0.72}, "at mid-gap, where HSE06 gives that the charge +1": {"HSE06": -0.74, "r²SCAN": -0.72}, "at the conduction edge, where HSE06 gives that the charge +1": {"HSE06": 0.39, "r²SCAN": -0.04}}}, "reaction_energy_at_mid-gap_eV": {"exchanging atoms with H₂ molecules": {"HSE06": 0.9, "HISS": 0.89, "r²SCAN": 1.1}}, "effect on the gap of GaN": {"bare, it has the charge +1 across the gap, as a fixed charge or an ionised donor; with the passivant, it has a deep level in the gap": ["HSE06", "HISS", "TASK", "r²SCAN"]}, "lowest_held_charges_as_the_Fermi_level_rises_through_that_gap": {"bare": {"HSE06": ["+1"], "HISS": ["+1"], "TASK": ["+1"], "r²SCAN": ["+1"]}, "passivated": {"HSE06": ["+2", "0"], "HISS": ["+2", "0"], "TASK": ["+2", "0"], "r²SCAN": ["+2", "0"]}}, "charge_transition_levels_eV": {"bare": "No deep level was found.", "passivated": {"+2/+1, which are never the lowest together in HSE06": {"HSE06": 3.21, "HISS": 3.73, "TASK": 2.89, "r²SCAN": 2.52}, "+2/0": {"HSE06": 2.64, "HISS": 3.12, "TASK": 2.18, "r²SCAN": 2.03}, "+1/0, which are never the lowest together in HSE06": {"HSE06": 2.08, "HISS": 2.52, "TASK": 1.47, "r²SCAN": 1.53}}}, "agreement_of_the_functionals": {"spread_of_the_binding_energy_at_mid-gap": "0.13 eV, or 9% of HSE06's binding energy", "all_give_the_reaction_with_the_elements_one_sign": true}, "bare_at_mid-gap_in_HSE06": [{"charge": "+1", "net_spin_moment_mu_B": 0, "atoms": [{"atom": "S293", "bonds_angstrom": {"Ga118": 2.251, "Ga108": 2.251, "Ga89": 2.27, "Ga120": 2.289}, "bond_angles_degrees": [106.4, 107.0, 108.5, 109.8, 109.9, 115.1], "iao_charge": -0.12}], "new_bonds_angstrom": {"Ga89–S293": 2.27, "Ga108–S293": 2.25, "Ga118–S293": 2.25, "Ga120–S293": 2.29}, "largest_move_of_a_host_atom_angstrom": {"within 5 Å": 0.35, "beyond": 0.05}, "included_correction_for_periodic_images_eV": 0.09}], "passivated_in_HSE06": [{"charge": "+2", "net_spin_moment_mu_B": 0, "atoms": [{"atom": "S293", "bonds_angstrom": {"Ga108": 2.258, "Ga118": 2.264, "Ga89": 2.27, "Ga120": 2.298}, "bond_angles_degrees": [105.5, 106.7, 106.8, 107.2, 110.3, 119.7], "iao_charge": -0.13}, {"atom": "H294", "bonds_angstrom": {"N97": 1.009}, "iao_charge": 0.25}, {"atom": "Ga82", "bonds_angstrom": {"N61": 1.871, "N66": 1.879, "N75": 1.888}, "bond_angles_degrees": [118.6, 120.4, 120.9], "iao_charge": 0.87, "iao_charge_in_the_clean_stack": 0.86}, {"atom": "N97", "bonds_angstrom": {"H294": 1.009, "Ga120": 1.915, "Ga106": 1.94, "Ga111": 1.955}, "bond_angles_degrees": [101.7, 104.6, 105.9, 108.9, 115.5, 118.7], "iao_charge": -0.79, "iao_charge_in_the_clean_stack": -0.85}], "new_bonds_angstrom": {"Ga89–S293": 2.27, "N97–H294": 1.01, "Ga108–S293": 2.26, "Ga118–S293": 2.26, "Ga120–S293": 2.3}, "broken_bonds_angstrom": {"Ga82–N97": 3.07}, "largest_move_of_a_host_atom_angstrom": {"within 5 Å": 0.8, "beyond": 0.1}, "included_correction_for_periodic_images_eV": 0.34, "near_atoms_angstrom": {"S293": [-0.83, -0.2, 0.62], "Ga89": [-0.87, -0.31, -1.65], "Ga108": [0.65, -1.75, 1.32], "H294": [1.18, 2.04, -0.02], "Ga120": [-0.43, 1.82, 1.65], "N96": [2.28, -1.08, 0.61], "N63": [0.47, -1.6, -2.02], "N97": [1.34, 2.03, 0.98], "N75": [-0.49, 1.5, -2.12], "Ga81": [2.23, -1.09, -1.34], "Ga111": [2.68, 0.66, 1.39], "Ga82": [1.33, 1.99, -2.1], "Ga118": [-2.88, -0.88, 1.29], "N105": [-1.75, 2.8, 0.67], "N66": [2.67, 0.67, -2.02], "N123": [0.48, -1.55, 3.19], "Ga149": [-0.88, -0.28, 3.85], "N102": [-4.02, 0.49, 0.6], "N133": [-2.64, -0.79, 3.16], "Ga106": [1.84, 3.85, 1.46], "N61": [1.77, 3.81, -2.03]}}, {"charge": "+1", "net_spin_moment_mu_B": 1, "atoms": [{"atom": "S293", "bonds_angstrom": {"Ga108": 2.257, "Ga118": 2.263, "Ga89": 2.287, "Ga120": 2.306}, "bond_angles_degrees": [105.3, 106.0, 106.4, 106.9, 110.0, 121.3], "iao_charge": -0.13}, {"atom": "H294", "bonds_angstrom": {"N97": 1.052, "Ga82": 1.851}, "bond_angles_degrees": [171.8], "iao_charge": 0.2}, {"atom": "Ga82", "bonds_angstrom": {"H294": 1.851, "N61": 1.936, "N66": 1.941, "N75": 1.946}, "bond_angles_degrees": [100.9, 103.7, 104.2, 114.3, 114.9, 116.2], "iao_charge": 0.6, "iao_charge_in_the_clean_stack": 0.86}, {"atom": "N97", "bonds_angstrom": {"H294": 1.052, "Ga120": 1.885, "Ga106": 1.907, "Ga111": 1.926}, "bond_angles_degrees": [98.0, 100.7, 101.5, 108.0, 119.7, 123.1], "iao_charge": -0.82, "iao_charge_in_the_clean_stack": -0.85}], "new_bonds_angstrom": {"Ga82–H294": 1.85, "Ga89–S293": 2.29, "N97–H294": 1.05, "Ga108–S293": 2.26, "Ga118–S293": 2.26, "Ga120–S293": 2.31}, "broken_bonds_angstrom": {"Ga82–N97": 2.9}, "largest_move_of_a_host_atom_angstrom": {"within 5 Å": 0.55, "beyond": 0.17}, "hirshfeld_spins": {"Ga82": 0.31, "N97": 0.15, "H294": 0.08, "N61": 0.07}, "hyperfine_couplings_MHz": [{"atom": "Ga82", "isotope": "Ga-69", "isotropic": 1862.6, "principal_values": [1759.9, 1760.2, 2067.6]}, {"atom": "N97", "isotope": "N-14", "isotropic": 70.7, "principal_values": [62.1, 62.3, 87.8]}, {"atom": "H294", "isotope": "H-1", "isotropic": -46.5, "principal_values": [-85.6, -85.0, 31.1]}, {"atom": "N75", "isotope": "N-14", "isotropic": 40.1, "principal_values": [36.8, 37.0, 46.4]}], "localised_orbitals": [{"eV": 2.36, "spin": "up", "filling": 1.0, "share_on_the_near_atoms": 0.82, "largest_shares": {"H294": 0.23, "Ga82": 0.21, "N97": 0.12, "N75": 0.08}}], "included_correction_for_periodic_images_eV": 0.1}, {"charge": "0", "net_spin_moment_mu_B": 0, "atoms": [{"atom": "S293", "bonds_angstrom": {"Ga118": 2.21, "Ga108": 2.253, "Ga89": 2.275, "Ga120": 2.289}, "bond_angles_degrees": [103.3, 108.4, 110.3, 110.6, 111.6, 112.2], "iao_charge": -0.09}, {"atom": "H294", "bonds_angstrom": {"Ga82": 1.761, "Ga81": 1.875}, "bond_angles_degrees": [109.0], "iao_charge": -0.27}], "new_bonds_angstrom": {"Ga81–H294": 1.87, "Ga82–H294": 1.76, "Ga89–S293": 2.28, "Ga108–S293": 2.25, "Ga118–S293": 2.21, "Ga120–S293": 2.29}, "largest_move_of_a_host_atom_angstrom": {"within 5 Å": 0.34, "beyond": 0.08}, "localised_orbitals": [{"eV": 1.08, "spin": "both", "filling": 1.0, "share_on_the_near_atoms": 0.81, "largest_shares": {"H294": 0.35, "N66": 0.1, "N75": 0.07, "S293": 0.05}}], "included_correction_for_periodic_images_eV": -0.01}], "hydrogen's_vibrations_in_r²SCAN": {"charge": "+2", "stretches_with_only_that_bond's_atoms_moving_per_cm": [{"bond": "N97–H294", "length_angstrom": 1.013, "with_H": {"harmonic": 3504, "anharmonic_fundamental": 3353}, "with_D": {"harmonic": 2560, "anharmonic_fundamental": 2479}}], "harmonic_modes_of_its_H_with_all_other_atoms_held_per_cm": [663, 784, 3402], "their_zero_point_energy_eV": {"H": 0.301, "D": 0.213}}, "higher_forms_with_the_passivant": {"charge +2": {"r²SCAN": [{"eV_higher": 0.21, "net_spin_moment_mu_B": 0, "new_bonds_angstrom": {"Ga89–S293": 2.27, "N105–H294": 1.01, "Ga108–S293": 2.26, "Ga118–S293": 2.26, "Ga120–S293": 2.31}, "broken_bonds_angstrom": {"Ga90–N105": 2.88}}, {"eV_higher": 0.4, "net_spin_moment_mu_B": 0, "new_bonds_angstrom": {"Ga89–S293": 2.28, "N97–H294": 1.03, "Ga106–H294": 1.89, "Ga108–S293": 2.25, "Ga118–S293": 2.27, "Ga120–S293": 2.29}, "broken_bonds_angstrom": {"N97–Ga106": 2.41}}, {"eV_higher": 0.56, "net_spin_moment_mu_B": 0, "new_bonds_angstrom": {"Ga89–S293": 2.28, "N96–H294": 1.03, "Ga108–S293": 2.26, "Ga118–S293": 2.25, "Ga120–S293": 2.3}}, {"eV_higher": 0.6, "net_spin_moment_mu_B": 0, "new_bonds_angstrom": {"N75–H294": 1.03, "Ga89–S293": 2.31, "Ga108–S293": 2.26, "Ga118–S293": 2.26, "Ga120–S293": 2.33}}]}, "charge +1": {"HSE06": [{"eV_higher": 0.14, "net_spin_moment_mu_B": 1, "new_bonds_angstrom": {"Ga89–S293": 2.3, "N97–H294": 1.01, "Ga108–S293": 2.26, "Ga118–S293": 2.27, "Ga120–S293": 2.47}, "broken_bonds_angstrom": {"N97–Ga120": 2.65}}], "r²SCAN": [{"eV_higher": 0.19, "net_spin_moment_mu_B": 1, "new_bonds_angstrom": {"Ga89–S293": 2.29, "N97–H294": 1.02, "Ga108–S293": 2.26, "Ga118–S293": 2.27, "Ga120–S293": 2.47}, "broken_bonds_angstrom": {"N97–Ga120": 2.65}}, {"eV_higher": 0.23, "net_spin_moment_mu_B": 1, "new_bonds_angstrom": {"Ga89–S293": 2.28, "N97–H294": 1.03, "Ga106–Ga120": 2.8, "Ga108–S293": 2.26, "Ga118–S293": 2.28, "Ga120–S293": 2.36}, "broken_bonds_angstrom": {"N97–Ga120": 2.57}}, {"eV_higher": 0.41, "net_spin_moment_mu_B": 1, "new_bonds_angstrom": {"Ga89–S293": 2.29, "Ga108–S293": 2.26, "Ga118–S293": 2.25, "Ga120–S293": 2.3}}]}, "charge 0": {"r²SCAN": [{"eV_higher": 0.91, "net_spin_moment_mu_B": 0, "new_bonds_angstrom": {"Ga89–S293": 2.28, "N97–H294": 1.01, "Ga106–Ga120": 2.5, "Ga108–S293": 2.25, "Ga118–S293": 2.27, "Ga120–S293": 2.62, "H160–Si201": 1.78}, "broken_bonds_angstrom": {"N97–Ga120": 2.71}}, {"eV_higher": 1.2, "net_spin_moment_mu_B": 0, "new_bonds_angstrom": {"Ga89–S293": 2.26, "N96–H294": 1.02, "Ga108–Ga110": 2.43, "Ga108–S293": 2.64, "Ga118–S293": 2.19, "Ga120–S293": 2.29}, "broken_bonds_angstrom": {"N96–Ga110": 2.86}}, {"eV_higher": 1.33, "net_spin_moment_mu_B": 0, "new_bonds_angstrom": {"Ga82–H294": 1.78, "Ga89–S293": 2.29, "N97–H294": 1.1, "Ga108–S293": 2.25, "Ga118–S293": 2.26, "Ga120–S293": 2.31}, "broken_bonds_angstrom": {"Ga82–N97": 2.87}}]}}, "run_times": ["r²SCAN relaxation in our DFT code, 19 runs (292 to 293 atoms): 60 to 903 s each on 16 vCPUs (AMD EPYC, Intel Xeon).", "search of the defect's forms with the learned potential PET-MAD, 6 runs (292 to 293 atoms): 220 to 1,080 s each on 16 vCPUs (AMD EPYC, Intel Xeon).", "r²SCAN single point with a search for lower states in our DFT code, 4 runs (292 to 293 atoms): 124 to 408 s each on 16 vCPUs (AMD EPYC, Intel Xeon).", "r²SCAN rough single points on the proposed forms in our DFT code, 19 runs (292 to 293 atoms): 39 to 339 s each on 16 vCPUs (AMD EPYC, AMD EPYC 9755, AMD EPYC 9R45, Intel Xeon, Intel Xeon 6975P-C).", "r²SCAN relaxation in our DFT code, 36 runs (292 to 293 atoms): 12 to 24 s each on one H100.", "relaxations with a learned potential, and not DFT, 15 runs (292 to 293 atoms): 3 to 19 s each on one shared H100.", "r²SCAN single point with a search for lower states in our DFT code, 4 runs (292 to 293 atoms): 13 to 24 s each on one H100.", "HSE06 relaxation in our DFT code (292 atoms): 520 s on 16 vCPUs (AMD EPYC).", "HSE06 single point with a search for lower states in our DFT code (292 atoms): 599 s on 32 vCPUs (AMD EPYC).", "HSE06 relaxation in our DFT code, 10 runs (292 to 293 atoms): 17 to 32 s each on one H100.", "HSE06 single point with a search for lower states in our DFT code, 7 runs (292 to 293 atoms): 39 to 71 s each on one H100.", "HISS single point with a search for lower states in our DFT code, 4 runs (292 to 293 atoms): 54 to 87 s each on one H100.", "HISS single point with a search for lower states in our DFT code (292 atoms): 620 s on 32 vCPUs (AMD EPYC).", "TASK single point with a search for lower states in our DFT code, 4 runs (292 to 293 atoms): 13 to 29 s each on one H100.", "TASK single point with a search for lower states in our DFT code (292 atoms): 135 s on 16 vCPUs (AMD EPYC).", "r²SCAN displacements of hydrogen in our DFT code (293 atoms): 694 s on 16 vCPUs (Intel Xeon 6975P-C)."]}